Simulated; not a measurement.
{"formula": "Nb3Fe8Ga", "space_group": "R3m", "property": "electric field gradients and quadrupole couplings", "method": {"name": "r²SCAN", "program": "dft", "known_error": "In our tests on 74 crystals, none a known magnet or with a U, 83 quadrupole couplings lay typically 10% from the measured ones, but small ones can be far off, and in four salts with nearly degenerate d orbitals Fe's Mössbauer splittings were mostly 1.6 to 3 times too large."}, "notes": ["The gradients are for atoms at rest. Vzz is the tensor's principal value of largest size. A coupling is the size of eQVzz/h, for the isotope's tabulated quadrupole moment Q (Stone, IAEA, INDC(NDS)-0833, 2021). A site's number counts its element's sites in the structure's order.", "The gradients are those of the magnetic state, whose order, uneven filling of the orbitals or slight distortion can give a site a gradient or an asymmetry that the structure's symmetry forbids. Where it makes a site's atoms differ, the largest is given. An NQR line leaves out the hyperfine field of that order, which would split it.", "The remaining notes are on the crystal's structure and ground state.", "r²SCAN puts the magnetic metals Cr, Fe and Co too low in energy beside many of their compounds, so one that has been made can seem unstable, most of all where that element is among its competing phases.", "r²SCAN can give a metal moments that are too large, or that the real one lacks, and can choose the wrong order."], "structure": {"cell": {"a": 4.831, "c": 23.72}, "sites": [["Nb", "3a", 0, 0, 0], ["Nb", "3a", 0, 0, 0.1269], ["Nb", "3a", 0, 0, 0.505], ["Fe", "3a", 0, 0, 0.3146], ["Fe", "3a", 0, 0, 0.8146], ["Fe", "9b", 0.1668, 0.8332, 0.3976], ["Fe", "9b", 0.1672, 0.8328, 0.8982], ["Ga", "3a", 0, 0, 0.6282]], "relaxed_in": "r²SCAN", "starting_structure": "a calculated one from the Alexandria database"}, "values": {"sites": {"Nb1": {"Vzz_1e21_V_per_m2": -3.47, "asymmetry": 0.0, "isotope": "93Nb", "quadrupole_coupling_size_MHz": 26.9, "highest_NQR_line_MHz": 4.48}, "Nb2": {"Vzz_1e21_V_per_m2": -0.22, "asymmetry": 0.0, "isotope": "93Nb", "quadrupole_coupling_size_MHz": 1.71, "highest_NQR_line_MHz": 0.285}, "Nb3": {"Vzz_1e21_V_per_m2": 4.13, "asymmetry": 0.0, "isotope": "93Nb", "quadrupole_coupling_size_MHz": 31.9, "highest_NQR_line_MHz": 5.32}, "Fe1": {"Vzz_1e21_V_per_m2": -7.65, "asymmetry": 0.0}, "Fe2": {"Vzz_1e21_V_per_m2": -4.92, "asymmetry": 0.0}, "Fe3": {"Vzz_1e21_V_per_m2": -5.86, "asymmetry": 0.38}, "Fe4": {"Vzz_1e21_V_per_m2": -7.0, "asymmetry": 0.25}, "Ga": {"Vzz_1e21_V_per_m2": -0.35, "asymmetry": 0.0, "Vzz_axis": "along c (towards a neighbouring Nb)", "isotope": "69Ga", "quadrupole_coupling_size_MHz": 1.43, "highest_NQR_line_MHz": 0.715}}}, "ground_state": {"method": "r²SCAN", "program": "dft", "energy_above_hull_meV_per_atom": 62, "magnetic_order": "ferrimagnetic"}, "notes_on_the_results": {"notes": ["By Löwdin's projections, Ga's p orbital along the axis of Vzz holds 0.94 electrons, and the two across it 0.93 each on average. These counts move charge from anions to cations, so they compare only between sites with like neighbours, and to about 0.03 electron. In our tests an imbalance of under 0.2 electron followed the gradient poorly.", "At Nb1, Nb2, Nb3, Fe1, Fe2, Fe3 and Fe4, a coarser mesh of k-points may change the gradient by up to a quarter, or by 0.04 × 10²¹ V/m² where it is small."]}, "run_times": {"this_property": ["r²SCAN single point with electric field gradients, 2 runs (12 atoms, spin-polarised): 77 s (500 k-points) and 2.6 min (1,323 k-points) on 16 vCPUs (Intel Xeon).", "r²SCAN single point (12 atoms, 784 k-points, spin-polarised): 99 s on 16 vCPUs (Intel Xeon).", "Together these used 89 vCPU-minutes."]}}